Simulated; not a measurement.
{"film": "Co", "face": "Co(0001)", "precursor": "Co(acac)3", "co_reactants": ["AlH3(N(CH3)3)"], "abbreviations": {"Hacac": "acetylacetone (enol), C5H8O2", "acac": "acetylacetonate, C5H7O2"}, "about": "A calculated cycle of thermal atomic layer deposition (ALD), in growth on one face of the film itself, so it says nothing of nucleation on another material. Its values are calculated, and use a measurement only where they say so. The precursor and the process may never have been tried, and volatility wasn't calculated. * marks an adsorbed species, (g) a gas and (s) a solid. Formulas show which atoms are joined, and no multiple bonds.", "caveat": "In rev-vdW-DF2's tests of this slab with Cl, CO and an adatom, a finer k-mesh than the energies' moved an energy of adsorption by up to 0.02 eV (1.2%), a wider cell (where the site was the same) by 0.01 eV (0.7%), and more held layers by 0.02 eV (0.9%), where the percentages are of those energies' mean size. r²SCAN+rVV10 makes the clean slab a stronger magnet than rev-vdW-DF2 does (1.80 μB an atom against 1.67), and can stand apart on it: counted from CH₄ and H₂, it puts a C atom 0.67 eV higher, against at most 0.13 on the pure metals without spin.", "series": ["Thermal ALD on Co(0001) with AlH3(N(CH3)3), in which the metal's precursor changes", "Thermal ALD on Co(0001) from Co(acac)3, in which the co-reactant changes", "Thermal ALD from Co(acac)3 and AlH3(N(CH3)3), in which the film or its face changes"], "conditions": "Co(acac)3 at 10 Pa for 2 s, then AlH3(N(CH3)3) at 100 Pa for 10 s, each followed by 5 s in vacuum.", "method": {"slab": "The slab was cut from the crystal at rev-vdW-DF2's lattice (a = 2.478, c = 4.003 Å), and is 6.0 Å thick, with its lowest 50% of atoms held. It's a magnet in rev-vdW-DF2, with up to 1.7 μB on an atom, and the learned potentials that proposed its structures take no spin.", "dft": "Plane-wave PAW DFT in our DFT code. Each adsorbed fragment and each step was calculated alone on a slab about 11 to 14 Å wide. Learned potentials proposed poses and paths, and rev-vdW-DF2 gave the structures and the adsorbates' harmonic vibrations. r²SCAN+rVV10, optB88-vdW and RPBE are single points on those. optB88-vdW is close kin to rev-vdW-DF2, so their agreement shows little. RPBE has no dispersion, and can leave a molecule unbound on those structures, which acts as a false barrier to its landing, so its kinetics means little for bulky precursors.", "network": "The steps were listed by rule: the loss of each ligand, the scissions of small fragments, chosen transfers of H and of ligands, and the ways to volatile products. A step outside that list may be faster. A metal complex or silane that any of our cycles doses is taken only in the pose in which it lands, even where a step makes it on the face. Some have a form that is lower by 0.2 to about 2 eV, so such a step can be far too slow. A larger ligand breaks down only by the one or two routes that a rough search with the learned potential PET-MAD found easiest, and takes H in one order. That choice matters: for one Ru precursor, adding other cycles' carbon fragments cut the growth 7 to 600 times, and the precursor's own deposition thousands of times. The co-reactant by itself runs on all this cycle's steps, which depend on the precursor's ligands, so its own deposit, and whether growth counts as self-limited, can differ greatly between cycles on one face.", "rates": "Harmonic transition-state theory, on the adsorbates' own modes less a saddle's lowest, with those under 50 cm⁻¹ raised to that, and ideal gases with their full entropy. There's no tunnelling, and equivalent paths count once. Diffusion and a molecule's landing in its adsorbed state are assumed to have no barrier. An atom joins or leaves a solid, with no barrier, as a bare adatom. On a flat face a lone one usually lies well above the solid, so the last ligand may leave more easily at a real step or island. A metal atom can also do so with one of the face's O, as at a kink, and in a further run with one halogen. Either can give etching, which may or may not be real. Where DFT's layers of a compound film's own elements, or of Al or Zn, gather into islands, atoms also pass straight between those and the solids, which can speed etching as well as growth, though a step's values are a lone adatom's. Other atoms first have to leave theirs.", "simulation": "Our own mean-field rate equations, with 15 sites a nm² and nothing fitted to measurements, ran from the clean face for up to 100 cycles. Residues can go on building up for thousands, so even a growth that isn't marked as still changing may later fall, or stop. By-products never return, one with a metal, Si or B but no C or H leaves no faster than its vapour pressure in that functional allows (where it isn't also a reactant, and the calculated solids and 100 Pa of O2 can make it up; RPBE's is often many powers of ten above the others', and can give false etching), and the face keeps its structure. In a cycle, residues stay on top and block the face, and a solid that their chemical potentials favour is only noted. The precursor was also run by itself, on the steps that all its cycles on this face share, and once more with its metal's carbides, nitrides, oxides and phosphides free to grow and one atomic layer of the film within reach. Any carbon of its own can also become graphite, with no barrier, in a third such run, and in no other. In those three its own O, and its N except on a nitride, are crowded as its other fragments are. No other solid has a surface of its own, so the model can miss the growth of an oxide that ends a real window. The cycles ended sooner only where they repeated exactly, or were very slow to integrate. Any others are marked as still changing if their deposit varied by over 5% plus 0.005 atoms a nm² in the last 30, unless they swing. A swing's mean can depend on the time steps. Bare foreign adatoms that are under 1e-20 a site name no solid, unless the face also holds islands of them, or bare carbon chains.", "crowding": "A fragment's binding weakens as in DFT's layers of it, or of one with the same two or more atoms other than H, and steeply beyond the densest, which a small cell can make too sharp for a large ligand. Any other, and NH3, is raised by the layer's spreading pressure times its van der Waals footprint, and if it's volatile by at most its binding. Any attraction in DFT's layers is left out, unless single atoms gather into islands. A gas with a calculated vapour pressure counts as volatile above 1e-4 Pa, a sharp switch that can itself start or stop the growth. Only this cycle's own layers lend their curves, so another cycle on this face may crowd the same fragment differently. A molecule that may lie on top of the layer takes almost no room, so one that evaporates slowly can pile up past a layer. A metal complex's saddle is raised as its reactants are, and any other by the mean of its two sides. There are no hydrogen bonds between unlike species, so NH3 and H2O are hindered too much. In 5678 of our rev-vdW-DF2 calculations of a fragment or a saddle in a layer of another, made after this rule was chosen, the mean rise was 0.52 eV, and 0.80 eV by this rule, whose mean error was 0.50 eV (77% of the rises' mean size). 40% of those layers were of O, CO, Cl or F, and 75% on pure metals. A full layer can jam, since a step's products need their whole size in it, which can give a false lack of growth. Growth can be very sensitive to those sizes: making one residue 7% smaller cut one cycle's a hundredfold, and giving fragments that differ only in H their own sizes, in place of one, moved some onsets by over 200 K, in several functionals alike. The model also assumes that H crowds only H, that bare metal atoms crowd only each other, that a co-reactant's own O, N, halogen, Si, B, Al or Zn species crowd only each other (but for O beside a halide or oxide precursor), and that all the rest crowd each other. In DFT's layers those groups do crowd each other. The assumption stands in for a real layer's defects and for reactions on top of it, so the groups' amounts can add up to more than a real face holds. One further run has a single group. Where a layer was calculated in two cells, and its lone fragment binds more strongly in the wider one than in the narrower, that gain is left out, as is any smaller repulsion. Once off its Al, the alane's amine is crowded with the precursor's residues, on its own layer's curve, but is raised by at most its binding."}, "checks_against_measurements": ["This model missed our pass mark against published processes (70% of each outcome right, and temperatures within 50 K, better than guessing their median and 75% in order). So did an earlier version, whose cases guided its changes. It ran at its own doses, on flat faces, and is fitted to no case, but wasn't built blind to any. Growth counted, self-limited or not, at any temperature that the paper tried, unless one foreign solid stayed favoured. The figures are rev-vdW-DF2's. Its new cases are too few for a pass. Of 6 processes that grew the metal, it grew it in 3, but all of those are just old cases with one more dose. In 6 that grew an oxide or a nitride, it grew no metal, but nothing else either. For 7 precursors, its temperatures of decomposition were a mean 219 K from the published ones (42% of the absolute temperature; +162 K with its sign), or 120 K (23%; +40 K) if their carbon can become graphite, against 85 K for guessing their median. Many of the published ones are only upper bounds, and one is disputed. On the old cases, which are no test of the changes, it grew the metal in 19 of the 24 that did (RPBE in 4, and rev-vdW-DF2 in 2 if every adsorbate crowds every other), and wrongly in 3 of the 11 that didn't. It was off by 78 K (16%; +58 K) in 18 lowest reported temperatures of growth, against 47 K for guessing, and by 267 K (50%; +255 K) in 8 of decomposition, or 126 K (24%; +37 K) with graphite, against 86 K. Temperatures outside 50 to 650 °C count as those ends, and without graphite 9 of the 15 precursors didn't decompose below 650 °C. Most of the processes that grew the metal burn the ligands of Ru, Rh or Ir, and none confirms the model's growth from a chloride, or of a silicide or an aluminide.", "The model also missed our pass mark on published processes for Co, Cu, Ni, Pt, W and four nitrides, with no silicide or aluminide among them. They were listed beforehand, but the model was then changed after runs on closely related cycles, and a few weren't calculated. In rev-vdW-DF2 it grew the metal in 13 of 15 that did (7 if every adsorbate crowds every other, and 4 in RPBE), though two of those were only a Cu precursor's own decomposition. The count stayed at 13 until more of nitrogen's steps were added, which made it 14, but that came after these results had been seen, so the gain is no test. It grew the metal in just 2 of 12 more that had been set aside as poorer tests. It grew a conducting nitride in 2 of 10 that did, and only from 450 °C. Of 28 that gave an oxide, another nitride or nothing, it wrongly grew the conductor in 11 (4 with that crowding), and nothing in 14. With O₂ or O₃ as the only co-reactant, all 12 processes of Co, Cu, Ni and W really gave oxides, but it gave the metal in 7. It was off by a mean 122 K (23% of the absolute temperature; +89 K with its sign) in 11 lowest reported temperatures of growth, most of all on the nitrides, against 79 K for guessing their median. In 11 temperatures of decomposition, many only bounds and none on Cu or Ni, it was off by 264 K (51%; +264 K), or 135 K (26%; +84 K) with graphite, against 66 K. Those figures count as 650 °C the 2 that didn't grow below that, and the 7 that didn't decompose (1 with graphite).", "Against the tabulated enthalpies of 26 whole reactions of 12 precursors (halides, carbonyls and RuO₄), for each molecule of precursor, the mean absolute error was 1.57 eV (47% of the mean size) in rev-vdW-DF2, 1.59 (47%) in r²SCAN+rVV10, 1.94 (57%) in optB88-vdW and 1.76 (52%) in RPBE. Every one was too far uphill in every method, so the methods' spread doesn't show this error. VASP repeated three of them in all but RPBE, and was a further 0.05 to 0.36 eV uphill (2% to 13% of the error). In rev-vdW-DF2, 93 differences between them of over 0.3 eV (5.1 on average) were 15% off, and 95% had the right sign. So rev-vdW-DF2 missed our pass mark (0.5 eV and 15%). For 3 that burn two precursors' ligands, the mean absolute error was 5.53 eV (8.9% of the mean size) in rev-vdW-DF2, 4.46 (7.1%) in r²SCAN+rVV10, 5.67 (9.1%) in optB88-vdW and 4.88 (7.8%) in RPBE. So rev-vdW-DF2 missed our pass mark (the same).", "Against 15 barriers of small molecules on Ru, Rh, Ir and NiAl, derived from measurements (three are those of functionals that match molecular beams, one of them RPBE), the mean absolute error was 0.41 eV (46% of the mean size) in rev-vdW-DF2, 0.50 (55%) in r²SCAN+rVV10, 0.35 (39%) in optB88-vdW and 0.16 (18%) in RPBE. On average rev-vdW-DF2 put the 7 from the gas 0.56 eV (77%) too low, the 5 splittings on the surface 0.29 eV (31%) too low and the 3 recombinations 0.28 eV (22%) too high. In rev-vdW-DF2, 29 differences between them of over 0.2 eV (0.87 on average) were 58% off, and 86% had the right sign. So rev-vdW-DF2 missed our pass mark (0.2 eV and 25%, with differences under 50% off and 85% right in sign). RPBE met it. Trends between faces are barely tested. No measured case had a halogen, a precursor or a large ligand, or was on Mo or a silicide.", "Against 9 binding energies of H, O and small molecules on Ru, Rh and Ir, derived from measurements, the mean absolute error was 0.33 eV (29% of the mean size) in rev-vdW-DF2, 0.49 (43%) in r²SCAN+rVV10, 0.33 (29%) in optB88-vdW and 0.29 (25%) in RPBE. In rev-vdW-DF2, all of them were too strong. RPBE's error is mostly that of NH₃ and two alkanes, which it binds too weakly or not at all. In rev-vdW-DF2, 7 differences between them of over 0.2 eV (0.61 on average) were 25% off, and 100% had the right sign. So rev-vdW-DF2 missed our pass mark (0.2 eV and 25%, with differences under 50% off and 85% right in sign). Trends between faces are barely tested. No measured case had a halogen, a precursor or a large ligand, or was on Mo or a compound."], "this_network": {"fragments": 103, "steps": {"with a saddle": 137, "with no saddle on their lowest proposed path": 5, "with an estimated top": 8, "dropped, since a fragment of theirs falls apart by itself": 2, "left out for want of a value": 1}, "layers": 19, "left_out": ["CH3NH2* → CH3* + NH2*"]}, "how_steps_are_given": "Each functional's list is the reaction energy and the barrier (electronic, in eV), and log10 of the rate constant per second at 200, 300 and 400 °C. All are for the bare face, and count from reactants that lie apart, so crowding changes them. A rate is the constant times each reactant's coverage, and a landing's is for one site at its dose's pressure. The bonds and the prefactor are rev-vdW-DF2's, and the prefactor goes with the electronic barrier at 300 °C. The lists of fastest steps rank only scissions, chosen transfers and desorption, and not additions or most other reverse steps, which may be faster.", "cycle": {"simulation": "rev-vdW-DF2's at 200 °C", "outcome": "the cycles deposit an excess of the co-reactant's metal, off the film's composition, with solid CoAl favoured; the co-reactant by itself, from the clean face, goes on depositing its own metal", "its last cycle's balance for each Co atom, to two figures, without traces but with side reactions, which an endless supply of gas can make huge": "Co(acac)3(g) + 800000 AlH3(N(CH3)3)(g) → 800000 Al(s) + Co(s) + AlH2(acac)(g) + 800000 N(CH3)3(g) + 3 C2H4(g) + 4 CO(g) + 1.2e+06 H2(g)", "route": "One closed route along that cycle's net flows, for one unit of Co. Others run beside it, so its net reaction needn't be the balance. This route uses up Al in the dose of Co(acac)3, unlike the simulated dose as a whole, which gains it.", "net": {"reaction": "Co(acac)3(g) + AlH3(N(CH3)3)(g) → Co(s) + AlH2(acac)(g) + N(CH3)3(g) + 3 C2H4(g) + 4 CO(g) + 3/2 H2(g)", "electronic energy, and free energy at 200, 300 and 400 °C with each gas at 1 bar, in eV": {"rev-vdW-DF2": [6.36, -0.86, -2.19, -3.5], "r²SCAN+rVV10": [7.4, 0.18, -1.14, -2.46], "optB88-vdW": [6.28, -0.94, -2.27, -3.58], "RPBE": [3.98, -3.24, -4.56, -5.88]}, "agreement": "The functionals agree on the sign at 300 °C, where they differ by up to 3.42 eV, or 135% of its mean size.", "by_other_methods": {"about": "Enthalpy at 298 K, partly from measurement. The gases and the solid's free atoms are in each method, in Gaussians, with rev-vdW-DF2's vibrations. The atoms condense by their elements' measured enthalpies of sublimation (CRC Handbook, 2000), and a compound forms from its elements in rev-vdW-DF2. It has no spin–orbit coupling, whose lowering of a heavy atom would put deposition further downhill. No rate or simulation uses it. Against the tabulated enthalpies of 12 reductions of gaseous halides and oxides by H₂, the mean absolute error was 0.46 eV (20% of the mean size) in ωB97M-V, 0.55 (23%) in ωB97M(2) and 0.35 (15%) in CCSD(T). So ωB97M-V missed our pass mark (0.5 eV and 15%). On the 26 reactions by which the slabs' methods were checked, the mean absolute error was 0.72 eV (21% of the mean size) in ωB97M-V, 0.85 (25%) in ωB97M(2) and 0.32 (9.4%) in CCSD(T). On the 3 that burn ligands, the mean absolute error was 1.68 eV (2.7% of the mean size) in ωB97M-V, 1.68 (2.7%) in ωB97M(2) and 0.32 (2.1%) in CCSD(T) (on the 1 that gave a value). No scored case had Rh or Ir. The double hybrid ωB97M(2) can break down on Ni and Co complexes: it gives 4.0 eV for Ni(CO)4 → Ni + 4 CO, over twice CCSD(T)'s 1.9. No scored case had Co.", "enthalpy_at_25_°C_eV": {"ωB97M-V": 3.82, "ωB97M(2)": 4.71}}}, "doses": [{"dose": "Co(acac)3", "sum": "12 Al(s) + Co(acac)3(g) → Co(s) + Al(acac)* + 11 AlH* + 4 CO(g) + 3/2 H2(g) + 6 C*", "steps": [{"step": "Co(acac)3(g) → Co(acac)3*", "rev-vdW-DF2": [-2.61, 0.0, 3.6, 3.6, 3.6], "r²SCAN+rVV10": [-3.41, 0.0, 3.6, 3.6, 3.6], "optB88-vdW": [-2.55, 0.0, 3.6, 3.6, 3.6], "RPBE": [1.96, 1.96, -24.6, -21.2, -18.7]}, {"step": "Co(acac)3* → Co(acac)2* + acac*", "note": "Its lowest proposed path only rose, with no saddle, so the barrier is a lower bound for that path.", "rev-vdW-DF2": [-0.54, 0.28, 9.9, 10.4, 10.7], "r²SCAN+rVV10": [-0.17, 0.4, 8.6, 9.3, 9.8], "optB88-vdW": [-0.4, 0.27, 10.0, 10.5, 10.8], "RPBE": [-0.06, 0.15, 11.2, 11.5, 11.7], "log10_prefactor": 12.8}, {"step": "Co(acac)2* → Co(CH3C(O)CHC(CH2)O)(acac)* + H*", "rev-vdW-DF2": [-0.37, 0.32, 10.5, 10.9, 11.2], "r²SCAN+rVV10": [-0.37, 0.38, 9.9, 10.4, 10.7], "optB88-vdW": [-0.29, 0.43, 9.4, 10.0, 10.4], "RPBE": [-0.11, 0.6, 7.6, 8.5, 9.1], "bonds_at_the_saddle": "C–H 1.46 Å", "log10_prefactor": 13.7}, {"step": "Co(CH3C(O)CHC(CH2)O)(acac)* → Co(acac)* + CH3C(O)CHC(CH2)O*", "note": "Its lowest proposed path only rose, with no saddle, so the barrier is a lower bound for that path.", "rev-vdW-DF2": [0.42, 0.75, 6.0, 7.2, 8.1], "r²SCAN+rVV10": [0.27, 0.29, 10.9, 11.3, 11.6], "optB88-vdW": [0.57, 0.84, 5.0, 6.5, 7.5], "RPBE": [0.26, 0.73, 6.1, 7.4, 8.2], "log10_prefactor": 13.8}, {"step": "Co(acac)* → Co(CH3C(O)CHC(CH2)O)* + H*", "rev-vdW-DF2": [-0.4, 0.44, 9.1, 9.8, 10.3], "r²SCAN+rVV10": [-0.47, 0.38, 9.8, 10.4, 10.8], "optB88-vdW": [-0.26, 0.45, 9.0, 9.7, 10.2], "RPBE": [-0.11, 0.32, 10.4, 10.9, 11.2], "bonds_at_the_saddle": "C–H 1.44 Å", "log10_prefactor": 13.7}, {"step": "Co(CH3C(O)CHC(CH2)O)* → Co* + CH3C(O)CHC(CH2)O*", "rev-vdW-DF2": [0.38, 0.68, 4.9, 6.2, 7.1], "r²SCAN+rVV10": [0.38, 0.38, 8.3, 9.0, 9.5], "optB88-vdW": [0.34, 0.62, 5.5, 6.7, 7.5], "RPBE": [0.35, 0.68, 4.8, 6.1, 7.0], "bonds_at_the_saddle": "Co–O 2.65 Å", "log10_prefactor": 12.1}, {"step": "CH3C(O)CHC(CH2)O* → CH2C(O)CHC(CH2)O* + H*", "times": "2", "rev-vdW-DF2": [-0.13, 0.78, 6.0, 7.2, 8.1], "r²SCAN+rVV10": [-0.29, 0.96, 4.1, 5.7, 6.8], "optB88-vdW": [-0.01, 0.84, 5.4, 6.7, 7.7], "RPBE": [0.14, 0.9, 4.7, 6.2, 7.2], "bonds_at_the_saddle": "C–H 1.51 Å", "log10_prefactor": 14.1}, {"step": "CH2C(O)CHC(CH2)O* → CH2C(O)CHC(CH)O* + H*", "times": "2", "rev-vdW-DF2": [0.21, 0.79, 6.2, 7.5, 8.4], "r²SCAN+rVV10": [0.13, 0.98, 4.2, 5.8, 7.0], "optB88-vdW": [0.27, 0.86, 5.5, 6.9, 7.8], "RPBE": [0.32, 0.91, 4.9, 6.4, 7.5], "bonds_at_the_saddle": "C–H 1.76 Å", "log10_prefactor": 14.5}, {"step": "CH2C(O)CHC(CH)O* → CH2C(O)CHC(C)O* + H*", "times": "2", "rev-vdW-DF2": [0.07, 0.61, 7.7, 8.7, 9.4], "r²SCAN+rVV10": [0.25, 0.79, 5.8, 7.1, 8.0], "optB88-vdW": [0.12, 0.66, 7.1, 8.2, 9.0], "RPBE": [0.15, 0.7, 6.7, 7.8, 8.7], "bonds_at_the_saddle": "C–H 1.65 Å", "log10_prefactor": 14.0}, {"step": "CH2C(O)CHC(C)O* → CC(O)CHCO* + CH2*", "times": "2", "rev-vdW-DF2": [0.73, 0.98, 3.9, 5.6, 6.8], "r²SCAN+rVV10": [1.36, 1.36, -0.2, 2.2, 3.9], "optB88-vdW": [0.77, 1.02, 3.5, 5.2, 6.5], "RPBE": [0.57, 1.0, 3.7, 5.4, 6.6], "bonds_at_the_saddle": "C–C 2.04 Å", "log10_prefactor": 14.2}, {"step": "CC(O)CHCO* → OCCHCO* + C*", "times": "2", "rev-vdW-DF2": [-0.1, 0.62, 6.8, 7.9, 8.6], "r²SCAN+rVV10": [0.21, 0.81, 4.8, 6.2, 7.2], "optB88-vdW": [-0.12, 0.62, 6.8, 7.9, 8.6], "RPBE": [0.04, 0.74, 5.5, 6.8, 7.7], "bonds_at_the_saddle": "C–C 1.92 Å", "log10_prefactor": 13.3}, {"step": "OCCHCO* → CHCO* + CO*", "times": "2", "rev-vdW-DF2": [-0.78, 0.45, 9.2, 10.0, 10.6], "r²SCAN+rVV10": [-0.72, 0.51, 8.6, 9.5, 10.1], "optB88-vdW": [-0.73, 0.47, 8.9, 9.8, 10.4], "RPBE": [-0.91, 0.27, 11.1, 11.5, 11.9], "bonds_at_the_saddle": "C–C 1.73 Å", "log10_prefactor": 13.9}, {"step": "CHCO* → CO* + CH*", "times": "2", "rev-vdW-DF2": [-0.47, 0.44, 8.9, 9.7, 10.2], "r²SCAN+rVV10": [-0.01, 0.66, 6.5, 7.7, 8.5], "optB88-vdW": [-0.53, 0.42, 9.1, 9.8, 10.3], "RPBE": [-0.51, 0.37, 9.6, 10.3, 10.7], "bonds_at_the_saddle": "C–C 1.76 Å", "log10_prefactor": 13.5}, {"step": "CO* → CO(g)", "times": "4", "rev-vdW-DF2": [1.79, 1.79, -2.8, 0.4, 2.6], "r²SCAN+rVV10": [1.69, 1.69, -1.8, 1.2, 3.3], "optB88-vdW": [1.71, 1.71, -2.0, 1.0, 3.2], "RPBE": [1.22, 1.22, 3.2, 5.3, 6.8], "log10_prefactor": 16.1}, {"step": "CH2* → CH* + H*", "times": "2", "rev-vdW-DF2": [-0.38, 0.19, 11.6, 11.9, 12.1], "r²SCAN+rVV10": [-0.24, 0.37, 9.7, 10.3, 10.7], "optB88-vdW": [-0.37, 0.22, 11.3, 11.6, 11.8], "RPBE": [-0.31, 0.25, 11.0, 11.4, 11.6], "bonds_at_the_saddle": "C–H 1.58 Å", "log10_prefactor": 13.5}, {"step": "Al(s) → Al*", "times": "12", "reaction_energy_eV": {"rev-vdW-DF2": -0.34, "r²SCAN+rVV10": 0.01, "optB88-vdW": -0.41, "RPBE": 0.01}}, {"step": "CH* → C* + H*", "times": "4", "rev-vdW-DF2": [0.28, 1.03, 3.3, 5.1, 6.3], "r²SCAN+rVV10": [0.4, 1.22, 1.3, 3.4, 4.9], "optB88-vdW": [0.33, 1.09, 2.7, 4.5, 5.9], "RPBE": [0.44, 1.2, 1.6, 3.6, 5.1], "bonds_at_the_saddle": "C–H 1.66 Å", "log10_prefactor": 14.2}, {"step": "Co* → Co(s)", "reaction_energy_eV": {"rev-vdW-DF2": -1.03, "r²SCAN+rVV10": -0.95, "optB88-vdW": -0.98, "RPBE": -0.94}}, {"step": "Al* + H* → AlH*", "times": "12", "rev-vdW-DF2": [0.13, 0.78, 5.2, 6.6, 7.6], "r²SCAN+rVV10": [-0.06, 0.65, 6.6, 7.8, 8.6], "optB88-vdW": [0.06, 0.73, 5.7, 7.1, 8.0], "RPBE": [-0.09, 0.67, 6.3, 7.6, 8.4], "bonds_at_the_saddle": "Al–H 1.64 Å", "log10_prefactor": 13.5}, {"step": "AlH* + acac* → AlH(acac)*", "rev-vdW-DF2": [-1.3, 0.2, 10.3, 10.7, 11.0], "r²SCAN+rVV10": [-1.21, 0.33, 9.0, 9.6, 10.0], "optB88-vdW": [-1.44, 0.18, 10.5, 10.8, 11.0], "RPBE": [-2.3, 0.32, 9.0, 9.6, 10.0], "bonds_at_the_saddle": "Al–O 2.73 Å", "log10_prefactor": 12.4}, {"step": "AlH(acac)* → Al(acac)* + H*", "rev-vdW-DF2": [-0.11, 0.04, 13.0, 13.1, 13.1], "r²SCAN+rVV10": [-0.14, 0.06, 13.0, 13.1, 13.1], "optB88-vdW": [-0.08, 0.07, 13.0, 13.1, 13.1], "RPBE": [-0.1, 0.0, 13.0, 13.1, 13.1], "bonds_at_the_saddle": "Al–H 2.15 Å", "log10_prefactor": 13.4}, {"step": "2 H* → H2*, with no saddle by assumption", "times": "3/2", "note": "Many starts of H2* fell apart as they relaxed on the learned potential PET-MAD, so the simulation lets it split and rejoin with no saddle, beside any path that has one. DFT didn't test that.", "reaction_energy_eV": {"rev-vdW-DF2": 0.81, "r²SCAN+rVV10": 0.94, "optB88-vdW": 0.78, "RPBE": 0.78}}, {"step": "H2* → H2(g)", "times": "3/2", "rev-vdW-DF2": [0.29, 0.29, 11.6, 12.0, 12.3], "r²SCAN+rVV10": [0.34, 0.34, 11.0, 11.6, 11.9], "optB88-vdW": [0.22, 0.22, 12.4, 12.7, 12.9], "RPBE": [0.02, 0.02, 13.0, 13.1, 13.1], "log10_prefactor": 14.6}]}, {"dose": "AlH3(N(CH3)3)", "sum": "AlH3(N(CH3)3)(g) + Al(acac)* + 11 AlH* + 6 C* → 12 Al(s) + AlH2(acac)(g) + N(CH3)3(g) + 3 C2H4(g)", "steps": [{"step": "AlH3(N(CH3)3)(g) → AlH3(N(CH3)3)*", "rev-vdW-DF2": [-2.9, 0.0, 4.9, 4.9, 4.9], "r²SCAN+rVV10": [-3.05, 0.0, 4.9, 4.9, 4.9], "optB88-vdW": [-2.74, 0.0, 4.9, 4.9, 4.9], "RPBE": [-1.69, 0.0, 4.9, 4.9, 4.9]}, {"step": "AlH3(N(CH3)3)* → AlH(N(CH3)3)* + 2 H*, with no saddle by assumption", "note": "Many starts of AlH3(N(CH3)3)* fell apart as they relaxed on the learned potential PET-MAD, so the simulation lets it split and rejoin with no saddle, beside any path that has one. DFT didn't test that.", "reaction_energy_eV": {"rev-vdW-DF2": -0.26, "r²SCAN+rVV10": -0.26, "optB88-vdW": -0.2, "RPBE": -0.28}}, {"step": "AlH(N(CH3)3)* → Al(N(CH3)3)* + H*", "rev-vdW-DF2": [-0.2, 0.01, 13.0, 13.1, 13.1], "r²SCAN+rVV10": [-0.2, 0.05, 13.0, 13.1, 13.1], "optB88-vdW": [-0.17, 0.03, 13.0, 13.1, 13.1], "RPBE": [-0.23, 0.03, 13.0, 13.1, 13.1], "bonds_at_the_saddle": "Al–H 2.12 Å", "log10_prefactor": 13.2}, {"step": "Al(N(CH3)3)* → Al* + N(CH3)3*", "rev-vdW-DF2": [0.38, 0.94, 4.1, 5.7, 6.9], "r²SCAN+rVV10": [0.41, 1.07, 2.7, 4.6, 5.9], "optB88-vdW": [0.35, 0.89, 4.6, 6.2, 7.3], "RPBE": [0.89, 1.02, 3.3, 5.1, 6.3], "bonds_at_the_saddle": "Al–N 3.48 Å", "log10_prefactor": 14.0}, {"step": "N(CH3)3* → N(CH3)3(g)", "rev-vdW-DF2": [1.01, 1.01, 6.8, 8.5, 9.6], "r²SCAN+rVV10": [1.21, 1.21, 4.7, 6.8, 8.2], "optB88-vdW": [1.09, 1.09, 6.0, 7.8, 9.1], "RPBE": [-0.08, 0.0, 13.0, 13.1, 13.1], "log10_prefactor": 17.4}, {"step": "AlH* → Al* + H*", "times": "11", "rev-vdW-DF2": [-0.13, 0.65, 6.0, 7.2, 8.0], "r²SCAN+rVV10": [0.06, 0.7, 5.5, 6.8, 7.7], "optB88-vdW": [-0.06, 0.67, 5.9, 7.1, 7.9], "RPBE": [0.09, 0.76, 4.9, 6.3, 7.2], "bonds_at_the_saddle": "Al–H 1.64 Å", "log10_prefactor": 12.9}, {"step": "Al(acac)* + H* → AlH(acac)*", "rev-vdW-DF2": [0.11, 0.14, 11.8, 12.1, 12.3], "r²SCAN+rVV10": [0.14, 0.2, 11.4, 11.8, 12.0], "optB88-vdW": [0.08, 0.15, 12.1, 12.3, 12.5], "RPBE": [0.1, 0.1, 11.9, 12.2, 12.4], "bonds_at_the_saddle": "Al–H 2.15 Å", "log10_prefactor": 13.4}, {"step": "AlH(acac)* + H* → AlH2(acac)*", "rev-vdW-DF2": [0.89, 0.91, 2.6, 4.2, 5.3], "r²SCAN+rVV10": [1.08, 1.11, 0.5, 2.5, 3.9], "optB88-vdW": [0.92, 0.95, 2.2, 3.9, 5.1], "RPBE": [1.82, 1.83, -7.3, -4.0, -1.6], "bonds_at_the_saddle": "Al–H 2.19 Å", "log10_prefactor": 12.2}, {"step": "AlH2(acac)* → AlH2(acac)(g)", "rev-vdW-DF2": [1.93, 1.93, -1.3, 2.3, 4.8], "r²SCAN+rVV10": [2.02, 2.02, -2.1, 1.6, 4.2], "optB88-vdW": [1.83, 1.83, -0.1, 3.3, 5.6], "RPBE": [-0.18, 0.0, 13.0, 13.1, 13.1], "log10_prefactor": 19.3}, {"step": "C* + H* → CH*", "times": "6", "rev-vdW-DF2": [-0.28, 0.75, 5.6, 7.0, 8.0], "r²SCAN+rVV10": [-0.4, 0.82, 4.9, 6.4, 7.5], "optB88-vdW": [-0.33, 0.76, 5.5, 7.0, 8.0], "RPBE": [-0.44, 0.75, 5.6, 7.0, 8.0], "bonds_at_the_saddle": "C–H 1.66 Å", "log10_prefactor": 13.7}, {"step": "2 CH* → C2H2*", "times": "3", "rev-vdW-DF2": [-0.46, 0.75, 5.1, 6.5, 7.5], "r²SCAN+rVV10": [-1.15, 0.46, 8.2, 9.0, 9.7], "optB88-vdW": [-0.42, 0.79, 4.6, 6.1, 7.2], "RPBE": [-0.56, 0.72, 5.3, 6.7, 7.7], "bonds_at_the_saddle": "C–C 1.89 Å", "log10_prefactor": 13.0}, {"step": "C2H2* + H* → CH2CH*", "times": "3", "rev-vdW-DF2": [0.77, 0.94, 2.6, 4.4, 5.7], "r²SCAN+rVV10": [0.94, 0.98, 2.2, 4.1, 5.4], "optB88-vdW": [0.68, 0.93, 2.7, 4.5, 5.8], "RPBE": [0.64, 0.89, 3.1, 4.8, 6.0], "bonds_at_the_saddle": "C–H 1.22 Å", "log10_prefactor": 12.7}, {"step": "CH2CH* + H* → C2H4*", "times": "3", "rev-vdW-DF2": [-0.03, 0.49, 7.9, 8.9, 9.5], "r²SCAN+rVV10": [-0.16, 0.5, 7.9, 8.8, 9.5], "optB88-vdW": [-0.08, 0.53, 7.5, 8.5, 9.2], "RPBE": [-0.15, 0.53, 7.4, 8.5, 9.2], "bonds_at_the_saddle": "C–H 1.67 Å", "log10_prefactor": 13.2}, {"step": "C2H4* → C2H4(g)", "times": "3", "rev-vdW-DF2": [1.15, 1.15, 4.5, 6.6, 8.0], "r²SCAN+rVV10": [1.33, 1.33, 2.7, 5.1, 6.7], "optB88-vdW": [1.04, 1.04, 5.7, 7.6, 8.9], "RPBE": [0.28, 0.28, 13.0, 13.1, 13.1], "log10_prefactor": 16.7}, {"step": "Al* → Al(s)", "times": "12", "reaction_energy_eV": {"rev-vdW-DF2": 0.34, "r²SCAN+rVV10": -0.01, "optB88-vdW": 0.41, "RPBE": -0.01}}]}]}, "competing_reactions": {"fastest_steps_of_each_reactant_and_ligand": {"Co(acac)3*": [{"step": "Co(acac)3* → Co(CH3C(O)CHC(CH2)O)(acac)2* + H*, with no saddle by assumption", "note": "Many starts of Co(acac)3* fell apart as they relaxed on the learned potential PET-MAD, so the simulation lets it split and rejoin with no saddle, beside any path that has one. DFT didn't test that.", "reaction_energy_eV": {"rev-vdW-DF2": -0.24, "r²SCAN+rVV10": -0.44, "optB88-vdW": -0.18, "RPBE": -0.1}}, {"step": "Co(acac)3* → Co(acac)2* + acac*", "values": "as above"}, {"step": "Co(acac)3* → Co(CH3C(O)CHC(CH2)O)(acac)2* + H*", "rev-vdW-DF2": [-0.24, 0.61, 7.1, 8.0, 8.7], "r²SCAN+rVV10": [-0.44, 0.97, 3.2, 4.8, 6.0], "optB88-vdW": [-0.18, 0.68, 6.4, 7.5, 8.2], "RPBE": [-0.1, 0.85, 4.5, 5.9, 6.9], "bonds_at_the_saddle": "C–H 1.46 Å", "log10_prefactor": 13.4}, {"step": "Co(acac)3* → Co(acac)3(g)", "rev-vdW-DF2": [2.61, 2.61, -7.3, -2.3, 1.2], "r²SCAN+rVV10": [3.41, 3.41, -15.9, -9.4, -4.8], "optB88-vdW": [2.55, 2.55, -6.7, -1.8, 1.6], "RPBE": [-1.96, 0.0, 13.0, 13.1, 13.1], "log10_prefactor": 20.6}], "AlH3(N(CH3)3)*": [{"step": "AlH3(N(CH3)3)* → AlH2(N(CH3)3)* + H*", "rev-vdW-DF2": [-0.14, 0.04, 13.0, 13.1, 13.1], "r²SCAN+rVV10": [-0.16, 0.07, 13.0, 13.1, 13.1], "optB88-vdW": [-0.11, 0.06, 13.0, 13.1, 13.1], "RPBE": [-0.14, 0.06, 13.0, 13.1, 13.1], "bonds_at_the_saddle": "Al–H 2.18 Å", "log10_prefactor": 13.4}, {"step": "AlH3(N(CH3)3)* → AlH(N(CH3)3)* + 2 H*, with no saddle by assumption", "values": "as above"}, {"step": "AlH3(N(CH3)3)* → AlH3* + N(CH3)3*", "note": "Its lowest proposed path only rose, with no saddle, so the barrier is a lower bound for that path.", "rev-vdW-DF2": [0.85, 1.57, -2.1, 0.7, 2.6], "r²SCAN+rVV10": [0.85, 1.75, -4.0, -0.9, 1.3], "optB88-vdW": [0.84, 1.58, -2.3, 0.5, 2.5], "RPBE": [1.25, 1.25, 0.3, 2.6, 4.2], "log10_prefactor": 14.4}, {"step": "AlH3(N(CH3)3)* → AlH3(N(CH3)3)(g)", "rev-vdW-DF2": [2.9, 2.9, -13.1, -7.9, -4.2], "r²SCAN+rVV10": [3.05, 3.05, -14.7, -9.1, -5.3], "optB88-vdW": [2.74, 2.74, -11.5, -6.5, -3.0], "RPBE": [1.69, 1.69, -0.3, 2.7, 4.8], "log10_prefactor": 17.6}], "acac*": [{"step": "acac* → CH3C(O)CHC(CH2)O* + H*", "rev-vdW-DF2": [-0.12, 0.85, 5.8, 7.1, 8.1], "r²SCAN+rVV10": [-0.06, 0.93, 4.9, 6.4, 7.5], "optB88-vdW": [0.0, 0.94, 4.8, 6.3, 7.4], "RPBE": [0.15, 1.02, 3.9, 5.6, 6.8], "bonds_at_the_saddle": "C–H 1.54 Å", "log10_prefactor": 14.6}], "N(CH3)3*": [{"step": "N(CH3)3* → N(CH3)3(g)", "values": "as above"}, {"step": "N(CH3)3* → CH3N(CH2)CH3* + H*", "rev-vdW-DF2": [-0.13, 0.84, 5.3, 6.6, 7.5], "r²SCAN+rVV10": [-0.14, 0.97, 3.9, 5.4, 6.5], "optB88-vdW": [0.03, 0.95, 4.1, 5.6, 6.7], "RPBE": [0.21, 1.06, 2.9, 4.6, 5.8], "bonds_at_the_saddle": "C–H 1.52 Å", "log10_prefactor": 13.9}]}, "the_precursor_alone": {"about": "One dose and purge of the precursor on the clean face at 400 °C, in rev-vdW-DF2's simulation.", "gases_given_off_less_taken_up_per_nm2": {"H2(g)": 14, "CO(g)": 7.7, "Co(acac)3(g)": -1.3, "CO2(g)": 0.089}, "left_on_each_nm2": {"C*": 12, "C2*": 0.11}, "one_of_its_routes": "Co(acac)3(g) → Co(s) + 6 CO(g) + 21/2 H2(g) + 9 C*", "steps": [{"step": "Co(acac)3(g) → Co(acac)3*", "values": "as above"}, {"step": "Co(acac)3* → Co(acac)2* + acac*", "values": "as above"}, {"step": "Co(acac)2* → Co(CH3C(O)CHC(CH2)O)(acac)* + H*", "values": "as above"}, {"step": "Co(CH3C(O)CHC(CH2)O)(acac)* → Co(acac)* + CH3C(O)CHC(CH2)O*", "values": "as above"}, {"step": "Co(acac)* → Co(CH3C(O)CHC(CH2)O)* + H*", "values": "as above"}, {"step": "Co(CH3C(O)CHC(CH2)O)* → Co* + CH3C(O)CHC(CH2)O*", "values": "as above"}, {"step": "acac* → CH3C(O)CHC(CH2)O* + H*", "values": "as above"}, {"step": "CH3C(O)CHC(CH2)O* → CH2C(O)CHC(CH2)O* + H*", "times": "3", "values": "as above"}, {"step": "CH2C(O)CHC(CH2)O* → CH2C(O)CHC(CH)O* + H*", "times": "3", "values": "as above"}, {"step": "CH2C(O)CHC(CH)O* → CH2C(O)CHC(C)O* + H*", "times": "3", "values": "as above"}, {"step": "CH2C(O)CHC(C)O* → CC(O)CHCO* + CH2*", "times": "3", "values": "as above"}, {"step": "CC(O)CHCO* → OCCHCO* + C*", "times": "3", "values": "as above"}, {"step": "OCCHCO* → CHCO* + CO*", "times": "3", "values": "as above"}, {"step": "CHCO* → CO* + CH*", "times": "3", "values": "as above"}, {"step": "CO* → CO(g)", "times": "6", "values": "as above"}, {"step": "CH2* → CH* + H*", "times": "3", "values": "as above"}, {"step": "CH* → C* + H*", "times": "6", "values": "as above"}, {"step": "2 H* → H2*, with no saddle by assumption", "times": "21/2", "values": "as above"}, {"step": "H2* → H2(g)", "times": "21/2", "values": "as above"}, {"step": "Co* → Co(s)", "values": "as above"}]}, "by_thermodynamics": {"about": "Each reactant's most favourable overall reaction by itself or with the film, whatever its rate, among the calculated solids and this network's gases, by rev-vdW-DF2's free energy at 300 °C.", "Co(acac)3": {"reaction": "Co(acac)3(g) → Co(s) + 27/4 C(s) + 3 CO2(g) + 21/4 CH4(g)", "electronic energy, and free energy at 200, 300 and 400 °C with each gas at 1 bar, in eV": {"rev-vdW-DF2": [-3.37, -8.51, -9.47, -10.42], "r²SCAN+rVV10": [-2.88, -8.03, -8.99, -9.93], "optB88-vdW": [-3.19, -8.34, -9.3, -10.24], "RPBE": [-4.44, -9.58, -10.55, -11.49]}, "agreement": "The functionals agree on the sign at 300 °C, where they differ by up to 1.56 eV, or 16% of its mean size."}, "AlH3(N(CH3)3)": {"reaction": "AlH3(N(CH3)3)(g) → AlN(s) + 3 CH4(g)", "electronic energy, and free energy at 200, 300 and 400 °C with each gas at 1 bar, in eV": {"rev-vdW-DF2": [-4.87, -5.97, -6.21, -6.44], "r²SCAN+rVV10": [-5.29, -6.39, -6.63, -6.86], "optB88-vdW": [-4.94, -6.04, -6.27, -6.5], "RPBE": [-4.98, -6.09, -6.32, -6.55]}, "agreement": "The functionals agree on the sign at 300 °C, where they differ by up to 0.42 eV, or 7% of its mean size."}}, "decomposition_in_the_gas": {"method": "Single points in Gaussian bases in our DFT code, on PBE0-D3(BJ) structures, for the single steps that a search with the learned potential OrbMol-v2 found likeliest. Saddles have transition-state theory's rates, and bonds that break without one a ceiling, from rejoining at every collision. The rates are for 10 Pa of the vapour in 100 Pa of N2, and are forward ones alone, so less is lost where the products rejoin. Surfaces, chains and routes of several steps aren't counted, and can be far faster. Against 5 measured rates of silanes' and aluminium alkyls' eliminations at high pressure, the rates were off by a mean factor of 18.1 in ωB97M-V, 19.8 in PBE0-D3(BJ) and 86.0 in r²SCAN-D4. As free-energy barriers, in ωB97M-V, 8 differences between them of over 0.2 eV (0.68 on average) were 29% off, and 100% had the right sign. So ωB97M-V missed our pass mark (tenfold, with differences under 50% off and 85% right in sign). No transition metal's rate was checked, nor the slowing at low pressure. These rates aren't in the simulation.", "Co(acac)3": {"fastest_at_400_°C": "Co(acac)3 → Co(acac)2 + acac", "doubts": ["Some of these results are doubtful; see the notes after them."], "log10 of a ceiling on the calculated channels' forward rate per second at 200, 300 and 400 °C": {"ωB97M-V": [3.7, 6.5, 6.8], "PBE0-D3(BJ)": [6.1, 6.8, 6.8], "r²SCAN-D4": [-4.1, 0.7, 4.1], "ωB97M(2)": [-4.9, 0.1, 3.5]}, "notes_on_the_results": {"doubts": ["The fastest channel, Co(acac)3 → Co(acac)2 + acac, needs a change of spin, so its real rate may be lower by many powers of ten."]}}, "AlH3(N(CH3)3)": {"fastest_at_400_°C": "AlH3(N(CH3)3) → AlH3 + N(CH3)3", "log10 of a ceiling on the calculated channels' forward rate per second at 200, 300 and 400 °C": {"ωB97M-V": [2.3, 4.2, 5.3], "PBE0-D3(BJ)": [2.3, 4.2, 5.3], "r²SCAN-D4": [2.0, 4.1, 5.2], "ωB97M(2)": [2.2, 4.2, 5.3], "CCSD(T)": [2.1, 4.1, 5.3]}}}}, "simulated_growth": {"about": "Simulated every 25 °C. Growth is the metal's atoms a nm² in the last cycle, and counts from 0.15. It's unlimited, as in chemical vapour deposition, if it's over 30 or if a dose of the precursor by itself still deposits over a quarter as much after 200 to 1,900 s of it, on the shared steps, which lack any traps or routes that this cycle's add. That deposit may then still be changing, by tenfold or more. What one reactant deposits otherwise is named at about that share, and etching is a net loss of the metal. Such rates assume an endless supply of gas. Self-limited growth needn't be saturated, since the cycle may clear the residues that stop a reactant by itself. A window is where growth is self-limited, the metal's share of the deposit is within 9 at.% of the film's, the precursor doesn't go on depositing with its residues, and no foreign solid is named. One is named only if it's favoured at the end of every dose (in unlimited growth, of the precursor's), among the elements and the incomplete set of compounds, nearly all binary, that were calculated. The face also has to hold over one atom a nm² of each of its foreign elements, even if only in whole ligands, so a solid may be favoured within a window too. Of several, the one that gains most for each of its atoms is named, though another may be more stable. All four functionals put every checked deposition from a halide, a carbonyl or RuO4 too far uphill, by about half of its enthalpy's mean size, so a lack of growth, or etching, may be false even where they agree.", "doubt": "With no Hubbard U, rev-vdW-DF2 forms CoO from its elements with a static energy of -1.58 eV, 32% less in size than r²SCAN+rVV10's -2.33, so it may miss an oxide. As the precursor lands, a ligand already lets go of much of its hold on the metal, so its binding includes that, and its first barriers aren't those of the whole molecule. Whether a search finds such a form is partly chance, and can make similar precursors' binding differ by over 2 eV. The precursor's carbon has no sink in the model's main runs, so any that stays shuts the face, and limits the growth by assumption. A lack of deposition by the precursor alone, or a window's upper end, is therefore no sign that it's stable. In the other limit, if its carbon can also become graphite with no barrier, which may be too easy, the precursor alone first goes on depositing at 175 °C in rev-vdW-DF2. Only bare C atoms and chains become graphite, so any other fragments can jam the face, and delay that by over 100 K. Near or below the simulated amounts of C*, DFT's layers rebuild the face or react, so their saturation is unsure, and a real face may go on reacting.", "rev-vdW-DF2": {"outcomes": {"50 to 100 °C": "the cycles deposit an excess of the co-reactant's metal, with solid Al2O3 favoured; the co-reactant by itself, from the clean face, goes on depositing its own metal", "125 to 175 °C": "the cycles deposit an excess of the co-reactant's metal, with solid AlN favoured; the co-reactant by itself, from the clean face, goes on depositing its own metal", "200 to 450 °C": "the cycles deposit an excess of the co-reactant's metal, off the film's composition, with solid CoAl favoured; the co-reactant by itself, from the clean face, goes on depositing its own metal", "475 to 500 °C": "the cycles deposit an excess of the co-reactant's metal, off the film's composition, with solid C favoured; the co-reactant by itself, from the clean face, goes on depositing its own metal", "525 to 650 °C": "the cycles deposit an excess of the co-reactant's metal, with solid C favoured; the co-reactant by itself, from the clean face, goes on depositing its own metal"}, "°C": [100, 150, 200, 250, 300, 350, 400], "Co in a cycle": [0, 0.015, 0.52, 1.2, 1.1, 0.83, 0.66], "Al in a cycle": [1200, 32000, 410000, 3300000, 12000000, 11000000, 11000000], "Co from the precursor alone, with no sink for its carbon": [0, 0.0053, 0, 0, 0, 0, 0], "Co from the precursor alone, if its residues can form solids, and its carbon graphite, with no barrier": [0, 0.031, 1.4, 28, 280, 1900, 8900], "atoms from AlH3(N(CH3)3) alone, in one dose after a long exposure of the clean face": [1200, 32000, 410000, 3300000, 12000000, 11000000, 11000000], "C left in broken ligands by its first dose": [12, 11, 11, 14, 13, 12, 12]}, "r²SCAN+rVV10": {"outcomes": {"50 to 75 °C": "the cycles deposit an excess of the co-reactant's metal, with solid Al2O3 favoured; the co-reactant by itself, from the clean face, goes on depositing its own metal", "100 to 150 °C": "the cycles deposit an excess of the co-reactant's metal, with solid AlN favoured; the co-reactant by itself, from the clean face, goes on depositing its own metal", "175 °C": "the cycles deposit an excess of the co-reactant's metal, with solid C favoured; the co-reactant by itself, from the clean face, goes on depositing its own metal", "200 to 225 °C": "the cycles deposit an excess of the co-reactant's metal, with solid CoAl favoured; the co-reactant by itself, from the clean face, goes on depositing its own metal", "250 to 325 °C": "the cycles deposit an excess of the co-reactant's metal, off the film's composition, with solid CoAl favoured; the co-reactant by itself, from the clean face, goes on depositing its own metal", "350 to 550 °C": "the cycles deposit an excess of the co-reactant's metal, off the film's composition, with solid Al2O3 favoured; the co-reactant by itself, from the clean face, goes on depositing its own metal", "575 to 650 °C": "the cycles deposit an excess of the co-reactant's metal, off the film's composition, with solid C favoured; the co-reactant by itself, from the clean face, goes on depositing its own metal"}, "°C": [100, 150, 200, 250, 300, 350, 400], "Co in a cycle": [0, 0, 0.089, 0.18, 0.7, 0.6, 0.46], "Al in a cycle": [1800, 30000, 270000, 1600000, 8300000, 11000000, 11000000], "Co from the precursor alone, with no sink for its carbon": [0.014, 0.0075, 0, 0, 0, 0, 0], "Co from the precursor alone, if its residues can form solids, and its carbon graphite, with no barrier": [0.014, 0.025, 0.29, 2.1, 17, 21, 8.3], "atoms from AlH3(N(CH3)3) alone, in one dose after a long exposure of the clean face": [1800, 30000, 270000, 1600000, 12000000, 11000000, 11000000], "C left in broken ligands by its first dose": [5.4, 10, 12, 12, 11, 10, 9.0]}, "optB88-vdW": {"outcomes": {"50 to 100 °C": "the cycles deposit an excess of the co-reactant's metal, with solid Al2O3 favoured; the co-reactant by itself, from the clean face, goes on depositing its own metal", "125 to 175 °C": "the cycles deposit an excess of the co-reactant's metal, with solid AlN favoured; the co-reactant by itself, from the clean face, goes on depositing its own metal", "200 to 375 °C": "the cycles deposit an excess of the co-reactant's metal, off the film's composition, with solid CoAl favoured; the co-reactant by itself, from the clean face, goes on depositing its own metal", "400 to 650 °C": "the cycles deposit an excess of the co-reactant's metal, off the film's composition, with solid C favoured; the co-reactant by itself, from the clean face, goes on depositing its own metal"}, "°C": [100, 150, 200, 250, 300, 350, 400], "Co in a cycle": [0, 0.014, 0.68, 1.1, 0.82, 0.68, 0.65], "Al in a cycle": [6600, 140000, 1600000, 11000000, 12000000, 11000000, 11000000], "Co from the precursor alone, with no sink for its carbon": [0, 0, 0, 0, 0, 0, 0], "Co from the precursor alone, if its residues can form solids, and its carbon graphite, with no barrier": [0.0068, 0.15, 5.7, 88, 420, 65, 2.2], "atoms from AlH3(N(CH3)3) alone, in one dose after a long exposure of the clean face": [6600, 140000, 1600000, 11000000, 12000000, 11000000, 11000000], "C left in broken ligands by its first dose": [11, 11, 12, 12, 11, 10, 12]}, "RPBE": {"outcomes": {"50 to 650 °C": "the cycles deposit an excess of the co-reactant's metal, with solid CoAl favoured; the co-reactant by itself, from the clean face, goes on depositing its own metal"}, "°C": [100, 150, 200, 250, 300, 350, 400], "Co in a cycle": [0, 0, 0, 0, 0, 0, 0], "Al in a cycle": [140, 4600, 75000, 720000, 4800000, 11000000, 11000000], "Co from the precursor alone, with no sink for its carbon": [0, 0, 0, 0, 0, 0, 0], "Co from the precursor alone, if its residues can form solids, and its carbon graphite, with no barrier": [0, 0, 0, 0, 0, 0, 0], "atoms from AlH3(N(CH3)3) alone, in one dose after a long exposure of the clean face": [140, 4600, 75000, 720000, 4800000, 11000000, 11000000], "C left in broken ligands by its first dose": [0, 0, 0, 0, 0, 0, 0]}, "rev-vdW-DF2, if every adsorbate crowds every other": {"50 to 75 °C": "no growth of Co, with solid Al2O3 favoured", "100 to 225 °C": "no growth of Co, with solid C favoured", "250 to 650 °C": "no growth of Co, with solid CoAl favoured"}}, "one_simulated_cycle": {"about": "Cycle 10 of rev-vdW-DF2's simulation at 200 °C, on each nm². Only the largest amounts are given.", "doses": [{"dose": "Co(acac)3", "gases_given_off_less_taken_up": {"H2(g)": 4.2, "CO(g)": 1.9, "Co(acac)3(g)": -0.52}, "left_after_its_purge": {"Al*": 15, "C*": 11, "AlH*": 2.9, "Al(acac)*": 0.52, "CHCC*": 0.38, "CO*": 0.18}}, {"dose": "AlH3(N(CH3)3)", "gases_given_off_less_taken_up": {"H2(g)": 620000, "AlH3(N(CH3)3)(g)": -410000, "N(CH3)3(g)": 410000, "C2H4(g)": 1.5, "AlH2(acac)(g)": 0.52, "CO(g)": 0.18, "CH3CHCH2(g)": 0.02}, "left_after_its_purge": {"Al*": 15, "C*": 7.2, "AlH*": 3.6, "CHC*": 1.0, "C2*": 0.08}}]}, "simulated_window_up_to_400_°C": {"rev-vdW-DF2": "none", "r²SCAN+rVV10": "none", "optB88-vdW": "none", "RPBE": "none", "agreement": "No functional has one.", "rev-vdW-DF2, if every adsorbate crowds every other": "none", "rev-vdW-DF2, if the steps whose tops weren't found have no barrier": "none"}}